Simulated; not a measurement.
{"fragment": "CO2", "formula": "CO2", "face": "RuAl(110)", "about": "Part of a network of reactions for the thermal atomic layer deposition of RuAl on itself. The slab was cut from the crystal at rev-vdW-DF2's lattice (a = 2.993 Å), and is 6.3 Å thick, with its lowest 50% of atoms held and Al and Ru outermost. In rev-vdW-DF2 its surface energy is 42% above that of the lowest face that was tried, (100), at chemical potentials midway between those of the film's equilibria with its two neighbouring solids. In rev-vdW-DF2's tests of this slab with Cl, CO and an adatom, a finer k-mesh than the energies' moved an energy of adsorption by up to 0.007 eV (0.4%), a wider cell (where the site was the same) by 0.01 eV (0.6%), and more held layers by 0.05 eV (2.7%), where the percentages are of those energies' mean size. The clean slab has no moment in rev-vdW-DF2, but r²SCAN+rVV10 has a magnetic state that is 1 meV an atom lower, which isn't used.", "method": "Plane-wave PAW DFT. rev-vdW-DF2 made the structures and vibrations, from starts that learned potentials proposed, and r²SCAN+rVV10, optB88-vdW and RPBE are single points on those structures. optB88-vdW is close kin to rev-vdW-DF2, so their agreement shows little, and RPBE has no dispersion, so it binds large fragments too weakly. A star marks what is adsorbed. Each fragment is alone in its cell on a clean face, where a film that grows is crowded and rough. Energies are electronic, with no zero-point energy unless they say so. The slab is Al32Ru32, with its lowest 32 atoms held, in a cell of 1.01 nm² by 22.5 Å, with a dipole correction. Its k-mesh is 2×2 shifted for structures and 3×3 for energies, which are extrapolated from a Gaussian smearing of 0.2 eV. Each energy had a search for lower electronic states. rev-vdW-DF2's also tested for a magnet, and the other methods have spin only where it found one. Free molecules and solids were relaxed in rev-vdW-DF2 too, in cells and meshes of their own, and each method has one cutoff for them and the slab. Atoms count as bonded within 1.22 times the sum of their covalent radii plus 0.1 Å, and hollows of different stacking aren't told apart. Wavenumbers are with the slab held still, so by the reduced mass the stretch of a bond to one of its atoms is too low, by up to about half where that atom is much the lighter.", "search": "The learned potential PET-MAD relaxed 112 starts, which were made by docking it at random sites. It then tried 64 changes to the lowest. Another learned potential relaxed 144 more starts. DFT relaxed 5 of the proposed structures.", "known_errors": ["Against 9 binding energies of H, O and small molecules on Ru, Rh and Ir, derived from measurements, the mean absolute error was 0.33 eV (29% of the mean size) in rev-vdW-DF2, 0.49 (43%) in r²SCAN+rVV10, 0.33 (29%) in optB88-vdW and 0.29 (25%) in RPBE. In rev-vdW-DF2, all of them were too strong. RPBE's error is mostly that of NH₃ and two alkanes, which it binds too weakly or not at all. In rev-vdW-DF2, 7 differences between them of over 0.2 eV (0.61 on average) were 25% off, and 100% had the right sign. So rev-vdW-DF2 missed our pass mark (0.2 eV and 25%, with differences under 50% off and 85% right in sign). Trends between faces are barely tested. No measured case had a halogen, a precursor or a large ligand, or was on Mo or a compound.", "A random 75 early fragments were searched again, about three times as hard and from another seed. In rev-vdW-DF2 that found a state over 0.1 eV lower (3% of a mean formation energy) in 6 of them, by at most 0.8 eV. The larger ones among them had had about 50 to 65 starts on PET-MAD, where later ones have 112."], "first_starts_that_became_something_else_on_PET-MAD": {"CO* + O*": 6}, "adsorption_energy_eV": {"reaction": "CO2(g) → CO2*", "rev-vdW-DF2": -0.64, "r²SCAN+rVV10": -0.8, "optB88-vdW": -0.65, "RPBE": 0.13, "range": "0.93 eV, 168% of their mean size (0.16 eV without RPBE)", "signs": "differ, but only by RPBE's"}, "formation_energy_eV": {"reaction": "2 H2O(g) + CH4(g) → CO2* + 4 H2(g)", "rev-vdW-DF2": 1.34, "r²SCAN+rVV10": 1.53, "optB88-vdW": 1.22, "RPBE": 2.15, "range": "0.93 eV, 60% of their mean size (0.31 eV without RPBE)", "signs": "agree"}, "desorption": {"about": "Whole, by detailed balance with an ideal gas, assuming that every collision sticks with no barrier, on 15 sites a nm². It may react sooner. The adsorbate's atoms vibrate harmonically on a rigid slab, with imaginary modes and those under 50 cm⁻¹ raised to that, which understates the entropy of what is loosely bound.", "°C": [200, 300, 400], "rev-vdW-DF2_zero_point_change_on_adsorbing_eV": -0.02, "free_energy_of_adsorption_at_10_Pa_eV": {"rev-vdW-DF2": [0.47, 0.7, 0.93], "r²SCAN+rVV10": [0.31, 0.55, 0.78], "optB88-vdW": [0.46, 0.69, 0.92]}, "log10_rate_constant_per_s": {"rev-vdW-DF2": [9.1, 10.2, 11.0], "r²SCAN+rVV10": [7.4, 8.9, 9.8], "optB88-vdW": [9.0, 10.1, 10.9], "range": [1.7, 1.3, 1.2]}, "unbound_at_this_structure_or_too_weakly_bound_for_a_rate_in": ["RPBE"]}, "in_rev-vdW-DF2": {"bonded": "O to 1 Al and 1 Ru; C to 1 Al and 1 Ru", "bonds_to_the_slab_Å": {"O1–Al(s)": [1.91], "O1–Ru(s)": [2.27], "C2–Ru(s)": [2.02], "C2–Al(s)": [2.53]}, "own_bonds_Å": {"O1–C2": 1.37, "C2–O3": 1.21}, "bader_charge_e": -1.02, "bader_charges_e": {"O1": -1.22, "C2": 1.27, "O3": -1.07}, "work_function_eV": {"clean": 4.91, "with_it": 5.54}, "d_band_centre_of_the_bonded_atoms_when_clean_eV": -0.83, "largest_move_of_a_slab_atom_Å": 0.14, "wavenumbers_cm-1": "67 142 160 215 366 460 697 903 1633", "poses_and_their_eV_above_it_on_the_structures_mesh": [["O to 1 Al and 1 Ru; C to 1 Al and 1 Ru", 0.0], ["O to 1 Al (×2); C to 2 Al and 2 Ru", 0.0]], "structure_Å": "O1 0.00 0.00 1.60; C2 -0.11 1.36 1.73; O3 -0.25 1.96 2.77; Al(s) 1.09 -0.09 0.04; Ru(s) -1.62 0.02 0.01; Ru(s) 0.11 2.47 0.05"}, "run_times": ["a search for a fragment's poses with the learned potential PET-MAD (67 atoms): 379 s on 16 vCPUs (AMD EPYC).", "relaxations with a learned potential, and not DFT (67 atoms): 24 s on one shared H100.", "rev-vdW-DF2 relaxation of a slab, 6 runs (64 to 67 atoms): 22 to 137 s each on 16 vCPUs (AMD EPYC, Intel Xeon).", "rev-vdW-DF2 single point on a slab, with a search for lower electronic states, 4 runs (64 to 67 atoms): 40 to 566 s each on 16 vCPUs (AMD EPYC, Intel Xeon).", "r²SCAN+rVV10 single point on a slab, with a search for lower electronic states, 2 runs (64 to 67 atoms): 60 to 91 s each on 16 vCPUs (AMD EPYC).", "optB88-vdW single point on a slab, with a search for lower electronic states, 2 runs (64 to 67 atoms): 60 to 61 s each on 16 vCPUs (AMD EPYC, Intel Xeon).", "RPBE single point on a slab, with a search for lower electronic states, 2 runs (64 to 67 atoms): 22 to 25 s each on 16 vCPUs (AMD EPYC, Intel Xeon).", "rev-vdW-DF2 force constants of an adsorbate by finite differences in the DFT code (67 atoms): 158 s on 16 vCPUs (AMD EPYC)."]}